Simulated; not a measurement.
{"material": "amorphous Ga₂Zr₂O₇ on InGaAs₂", "family": "amorphous insulators on silicon, germanium and other cubic channels", "design": {"channel": "InGaAs2", "host": "Ga", "guest": "Zr", "share": 0.5, "nitrogen": 0}, "what": "one cell of amorphous Ga₂Zr₂O₇", "formula": "Ga20Zr20O70", "method": "Quenched from the melt with the learned potential PET-MAD, which also gave the vibrations, and relaxed with its cell in r²SCAN (our DFT code). The gap with vibrations is from one snapshot, so its difference from the gap at rest is noisy. A gap is at Γ. It passes over one filled level for every 20 anions, and up to as many empty ones that are spread over fewer than ten atoms. The optical permittivity is from r²SCAN in VASP.", "check_against_measurements": {"summary": "This method failed its check, against internal photoemission from one group on 12 channels and photoemission from seven groups on silicon. Between channels, a change in the insulator's conduction edge over the channel's valence edge was 0.68 eV off (root mean square), where 0.5 was allowed and predicting no change gives 0.70. A change of insulator was 0.69 eV off for electrons, against 0.64, and 0.87 for holes, against 0.92. Without silica, both were about twice as far off as predicting no change. Against internal photoemission, the conduction edges of insulators other than silica lay 0.5 eV too low on silicon, on average, and 0.5 eV too high on germanium. Barriers for holes were 0.7 eV too high on average, and Al₂O₃'s and HfO₂'s on silicon 0.9 to 2.3 eV too high. Nine of the alloy channels weren't compared, SiGe among them. The channel's gap, which the barrier for electrons subtracts, is unchecked, as are the density, the permittivity and the bonds.", "properties": {}}, "caveats": ["By our own rule, a cell is partly crystallised if its cations' strongest Bragg peak is over half a perfect crystal's. Glassy ones have 0.15 to 0.4 of it, and some lie between.", "The hybrid's gaps of these glasses can miss those of real films by about 2 eV either way. Silica's is 9.9 eV against a measured 8.9 (Afanas'ev and Stesmans, 2000)."], "quench_ps": 14.1, "partly_crystallised": false, "density_g_cm3": 4.923, "optical_permittivity_zz": 3.807, "gap_ev": {"r2scan": 3.881, "hse06": 4.982, "dielectric_dependent_pbe0": 5.853, "dielectric_dependent_pbe0_with_vibrations": 5.723}, "cations": {"Ga": {"anions_around": 4.3, "median_bond_angstrom": 1.871}, "Zr": {"anions_around": 6.5, "median_bond_angstrom": 2.138}}, "largest_force_left_ev_angstrom": 0.041, "structure_from_learned_potential": {"lattice_angstrom": [[11.382, 0.0, 0.0], [0.0, 11.382, 0.0], [0.0, 0.0, 11.382]], "sites_fractional": [["O", 0.0673, 0.3002, 0.4826], ["Zr", 0.8384, 0.0164, 0.6578], ["O", 0.4351, 0.8305, 0.2457], ["O", 0.8953, 0.4377, 0.1079], ["O", 0.0783, 0.5345, 0.5659], ["Zr", 0.6745, 0.2008, 0.1247], ["Zr", 0.6731, 0.4215, 0.6356], ["Zr", 0.8567, 0.7653, 0.9615], ["Zr", 0.5738, 0.31, 0.8837], ["O", 0.4453, 0.4297, 0.1978], ["Ga", 0.975, 0.2934, 0.0823], ["O", 0.6544, 0.5787, 0.7333], ["O", 0.1079, 0.728, 0.6937], ["O", 0.8858, 0.4179, 0.3766], ["O", 0.4864, 0.0862, 0.5415], ["O", 0.5221, 0.6518, 0.0539], ["Ga", 0.5209, 0.9665, 0.2134], ["O", 0.8449, 0.1915, 0.056], ["O", 0.7605, 0.0841, 0.4829], ["O", 0.3046, 0.2053, 0.3687], ["Ga", 0.8652, 0.7586, 0.2702], ["Ga", 0.8079, 0.4868, 0.9745], ["Ga", 0.7349, 0.917, 0.4042], ["O", 0.2332, 0.0596, 0.9733], ["O", 0.2563, 0.4567, 0.3721], ["O", 0.5029, 0.2507, 0.0647], ["O", 0.955, 0.1635, 0.3431], ["Ga", 0.608, 0.1442, 0.4405], ["O", 0.7878, 0.8684, 0.5501], ["O", 0.736, 0.6313, 0.9514], ["Zr", 0.9113, 0.2814, 0.7806], ["Ga", 0.3409, 0.0775, 0.4681], ["O", 0.3169, 0.9284, 0.4074], ["O", 0.6671, 0.2914, 0.5046], ["O", 0.0122, 0.951, 0.6598], ["Zr", 0.6121, 0.9846, 0.9265], ["O", 0.5953, 0.9869, 0.3605], ["Ga", 0.8895, 0.0496, 0.9733], ["O", 0.6742, 0.0174, 0.7303], ["O", 0.2205, 0.869, 0.1209], ["Ga", 0.2297, 0.5218, 0.5134], ["O", 0.8389, 0.8317, 0.7661], ["O", 0.2211, 0.1036, 0.5702], ["O", 0.2226, 0.9074, 0.7914], ["Zr", 0.2799, 0.7324, 0.7297], ["Ga", 0.5588, 0.4978, 0.1007], ["Ga", 0.1185, 0.9521, 0.027], ["Ga", 0.3432, 0.9456, 0.9036], ["O", 0.1384, 0.0436, 0.2938], ["O", 0.8852, 0.6315, 0.6554], ["O", 0.639, 0.0297, 0.1239], ["Zr", 0.8515, 0.2565, 0.4663], ["O", 0.3847, 0.0629, 0.2017], ["Ga", 0.2709, 0.9564, 0.2507], ["Zr", 0.7344, 0.729, 0.6558], ["O", 0.4253, 0.6154, 0.7439], ["O", 0.9058, 0.7447, 0.121], ["O", 0.6002, 0.8087, 0.7959], ["O", 0.4781, 0.6226, 0.3775], ["O", 0.2989, 0.6343, 0.1814], ["O", 0.7752, 0.9287, 0.9747], ["O", 0.4689, 0.919, 0.0206], ["O", 0.7076, 0.7662, 0.3215], ["Zr", 0.0334, 0.5575, 0.754], ["Ga", 0.1851, 0.2027, 0.9055], ["O", 0.9866, 0.6807, 0.8783], ["O", 0.4877, 0.4712, 0.9227], ["O", 0.7594, 0.271, 0.2621], ["O", 0.5149, 0.3613, 0.7208], ["O", 0.8751, 0.918, 0.3129], ["Zr", 0.3546, 0.4493, 0.7844], ["O", 0.3037, 0.3036, 0.8691], ["Ga", 0.9774, 0.0261, 0.2627], ["Zr", 0.5494, 0.6506, 0.8659], ["O", 0.8489, 0.394, 0.6044], ["O", 0.0366, 0.2587, 0.9388], ["Zr", 0.4142, 0.778, 0.4615], ["O", 0.1304, 0.1562, 0.7595], ["O", 0.4576, 0.0137, 0.811], ["O", 0.2993, 0.6657, 0.5391], ["O", 0.0062, 0.9078, 0.9194], ["Zr", 0.1264, 0.2283, 0.3332], ["O", 0.3709, 0.8585, 0.6269], ["O", 0.6466, 0.154, 0.9312], ["Ga", 0.0067, 0.8262, 0.7706], ["O", 0.6748, 0.5281, 0.231], ["Zr", 0.9158, 0.55, 0.4952], ["O", 0.1055, 0.2907, 0.1766], ["O", 0.3523, 0.7661, 0.9043], ["O", 0.289, 0.401, 0.6174], ["O", 0.7272, 0.3306, 0.7895], ["O", 0.2122, 0.5581, 0.796], ["Zr", 0.376, 0.7529, 0.0912], ["Ga", 0.8005, 0.4248, 0.2415], ["Zr", 0.4118, 0.2452, 0.2147], ["Ga", 0.6417, 0.6235, 0.3634], ["O", 0.5699, 0.7993, 0.5472], ["Ga", 0.1568, 0.0131, 0.6896], ["O", 0.5517, 0.207, 0.2956], ["O", 0.0603, 0.3711, 0.7281], ["O", 0.9348, 0.665, 0.3741], ["O", 0.8795, 0.1058, 0.8228], ["O", 0.9118, 0.1813, 0.6214], ["Zr", 0.1625, 0.277, 0.6244], ["Ga", 0.3631, 0.5373, 0.288], ["O", 0.91, 0.4536, 0.858], ["O", 0.9967, 0.0299, 0.102], ["Zr", 0.5269, 0.9464, 0.6605], ["O", 0.6749, 0.3954, 0.0262], ["O", 0.7132, 0.5746, 0.5042]]}, "structure_after_r2scan": {"lattice_angstrom": [[11.529, -0.132, -0.206], [-0.132, 11.345, 0.225], [-0.206, 0.225, 11.199]], "sites_fractional": [["O", 0.083, 0.3094, 0.4912], ["Zr", 0.8349, 0.015, 0.652], ["O", 0.4329, 0.8154, 0.2572], ["O", 0.9001, 0.4375, 0.1048], ["O", 0.0841, 0.5417, 0.5639], ["Zr", 0.6752, 0.1961, 0.1314], ["Zr", 0.6737, 0.4198, 0.63], ["Zr", 0.8617, 0.7657, 0.9598], ["Zr", 0.5822, 0.3048, 0.8824], ["O", 0.4476, 0.4214, 0.1989], ["Ga", 0.9783, 0.2955, 0.0855], ["O", 0.6573, 0.5833, 0.728], ["O", 0.1088, 0.7305, 0.6963], ["O", 0.8925, 0.4254, 0.369], ["O", 0.4853, 0.0855, 0.5487], ["O", 0.5167, 0.6501, 0.0496], ["Ga", 0.509, 0.9586, 0.215], ["O", 0.8483, 0.1861, 0.0764], ["O", 0.7557, 0.0871, 0.4687], ["O", 0.3149, 0.2058, 0.3645], ["Ga", 0.8618, 0.7724, 0.2688], ["Ga", 0.8117, 0.4819, 0.9662], ["Ga", 0.73, 0.9255, 0.3925], ["O", 0.2288, 0.0552, 0.9733], ["O", 0.253, 0.45, 0.3709], ["O", 0.5061, 0.2439, 0.0588], ["O", 0.962, 0.1756, 0.3458], ["Ga", 0.6025, 0.1409, 0.446], ["O", 0.7927, 0.8709, 0.5376], ["O", 0.7401, 0.6258, 0.954], ["Zr", 0.9127, 0.2797, 0.7713], ["Ga", 0.34, 0.0763, 0.474], ["O", 0.3181, 0.9296, 0.4095], ["O", 0.6619, 0.2907, 0.5055], ["O", 0.0048, 0.9489, 0.6524], ["Zr", 0.6098, 0.9773, 0.9455], ["O", 0.5788, 0.9738, 0.3704], ["Ga", 0.8836, 0.0568, 0.98], ["O", 0.6771, 0.0174, 0.7183], ["O", 0.2151, 0.8634, 0.1343], ["Ga", 0.2291, 0.5271, 0.5065], ["O", 0.834, 0.8239, 0.7607], ["O", 0.223, 0.1157, 0.5694], ["O", 0.2289, 0.9198, 0.7746], ["Zr", 0.279, 0.7416, 0.7334], ["Ga", 0.5563, 0.4924, 0.0958], ["Ga", 0.1155, 0.9416, 0.0284], ["Ga", 0.3382, 0.9528, 0.9039], ["O", 0.1362, 0.0527, 0.3011], ["O", 0.8935, 0.6286, 0.6498], ["O", 0.6383, 0.0222, 0.1362], ["Zr", 0.8465, 0.2614, 0.4566], ["O", 0.3784, 0.0578, 0.1991], ["Ga", 0.2575, 0.9622, 0.2562], ["Zr", 0.7446, 0.7212, 0.6338], ["O", 0.4253, 0.6284, 0.7595], ["O", 0.9085, 0.7439, 0.1241], ["O", 0.5881, 0.8215, 0.8297], ["O", 0.4819, 0.6127, 0.3802], ["O", 0.2978, 0.6157, 0.1725], ["O", 0.7784, 0.9271, 0.9797], ["O", 0.4643, 0.9171, 0.0358], ["O", 0.705, 0.7692, 0.3129], ["Zr", 0.0393, 0.5568, 0.7578], ["Ga", 0.1731, 0.1973, 0.9049], ["O", 0.9812, 0.6724, 0.8781], ["O", 0.4938, 0.4621, 0.9276], ["O", 0.7577, 0.2761, 0.2694], ["O", 0.5169, 0.3678, 0.7215], ["O", 0.8648, 0.9343, 0.2984], ["Zr", 0.3585, 0.4567, 0.7888], ["O", 0.2842, 0.3004, 0.845], ["Ga", 0.9773, 0.0421, 0.2607], ["Zr", 0.5663, 0.6503, 0.8674], ["O", 0.848, 0.3931, 0.5983], ["O", 0.0312, 0.2531, 0.942], ["Zr", 0.4237, 0.7777, 0.4582], ["O", 0.1122, 0.1536, 0.7574], ["O", 0.462, 0.0186, 0.8205], ["O", 0.3024, 0.6692, 0.53], ["O", 0.0098, 0.8952, 0.9148], ["Zr", 0.1374, 0.241, 0.3433], ["O", 0.3764, 0.8562, 0.6243], ["O", 0.6546, 0.1484, 0.9376], ["Ga", 0.0028, 0.8204, 0.7652], ["O", 0.6749, 0.5277, 0.2244], ["Zr", 0.924, 0.5519, 0.4907], ["O", 0.1106, 0.2964, 0.179], ["O", 0.323, 0.7806, 0.9153], ["O", 0.2962, 0.4166, 0.6197], ["O", 0.7299, 0.3279, 0.7866], ["O", 0.2167, 0.5593, 0.8018], ["Zr", 0.3696, 0.748, 0.095], ["Ga", 0.8017, 0.4296, 0.2325], ["Zr", 0.4143, 0.2367, 0.2087], ["Ga", 0.6404, 0.6224, 0.3527], ["O", 0.5746, 0.7922, 0.563], ["Ga", 0.1449, 0.0194, 0.6795], ["O", 0.5562, 0.197, 0.2912], ["O", 0.061, 0.3733, 0.7276], ["O", 0.9356, 0.6835, 0.3806], ["O", 0.8784, 0.1048, 0.8234], ["O", 0.905, 0.1799, 0.6141], ["Zr", 0.1755, 0.2852, 0.6397], ["Ga", 0.3672, 0.5254, 0.2886], ["O", 0.9118, 0.4479, 0.8539], ["O", 0.0014, 0.0247, 0.0985], ["Zr", 0.5265, 0.9417, 0.6738], ["O", 0.6814, 0.3887, 0.0276], ["O", 0.7179, 0.5754, 0.4973]]}, "run_times": ["r²SCAN and HSE06 on the channel's crystal in our DFT code (8 atoms): 279 s on 16 vCPUs (AMD EPYC).", "melt, quench and vibrations of the glass with PET-MAD, 6 runs (110 atoms): 1,661 to 1,994 s each on 4 vCPUs (AMD EPYC).", "r²SCAN relaxation of the glass in our DFT code, 6 runs (110 atoms): 145 to 671 s each on 16 vCPUs (AMD EPYC, Intel Xeon).", "levels of the glass in our DFT code, once with HSE06 and twice with dielectric-dependent PBE0, 6 runs (110 atoms): 253 to 833 s each on 16 vCPUs (AMD EPYC, Intel Xeon).", "melt and quench of the insulator on the channel with PET-MAD, 10 runs (254 atoms): 651 to 1,298 s each on 16 vCPUs (AMD EPYC, Intel Xeon).", "r²SCAN relaxation of the stack in our DFT code, 10 runs (254 atoms): 235 to 556 s each on 16 vCPUs (AMD EPYC, Intel Xeon)."]}